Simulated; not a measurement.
{"formula": "YbAuIn", "space_group": "P-62m", "property": "dilute substitutional solute", "of": {"solute": "Ta"}, "method": {"name": "r²SCAN supercell, relaxed in a fixed cell and corrected for its strain", "program": "dft", "known_error": "In pure non-magnetic metals, plain r²SCAN missed 22 measured heats of solution by 0.13 eV on average and up to 0.5, 32 changes of volume by 0.6 Å³ and up to 3.8, with transition metals' the worst, and 18 bindings with a vacancy by 0.07 eV and up to 0.2, and all three heats at saturation were 0.3 to 0.7 eV too high; no compound was checked."}, "notes": ["One atom of Ta took the place of one of Yb or Au or In in a supercell of 54 atoms that repeats every 11.1 Å, and the atoms were relaxed in the fixed cell. Each of four unlike sites was calculated.", "An element's sites are numbered in the order in which the structure lists them.", "The values leave out spin–orbit coupling.", "The remaining notes are on the crystal's structure and ground state.", "r²SCAN binds trivalent Yb too weakly, by about 0.6 eV for each Yb atom beyond its usual error, and divalent YbCl₂ by 0.4, in our tests against measurement. It also puts Yb's filled 4f levels too high, which narrows the gap of a compound of divalent Yb or closes it."], "caution": "The crystal's structure or ground state is in some doubt; see the notes after the results.", "structure": {"cell": {"a": 7.733, "c": 3.998}, "sites": [["Yb", "3f", 0.4061, 0, 0], ["Au", "1a", 0, 0, 0], ["Au", "2d", "1/3", "2/3", 0.5], ["In", "3g", 0.7397, 0, 0.5]], "relaxed_in": "r²SCAN", "starting_structure": "a measured one from the Crystallography Open Database"}, "values": {"replaces": "Yb", "heat_of_solution_from_its_element_eV": 1.49, "chemical_potential_of_the_replaced_atom_for_that_heat_from_its_element_eV": -1.69, "heat_of_solution_at_saturation_eV": 1.5, "change_of_volume_Å3_per_solute_atom": -15.5}, "ground_state": {"method": "r²SCAN", "program": "dft", "energy_above_hull_meV_per_atom": 0, "magnetic_order": "none"}, "notes_on_the_results": {"notes": ["Its heat of solution on Yb is 1.49 eV, counted from bcc Ta (space group Im-3m). That is for the growth of the host that favours the solute most, with a chemical potential, counted from the element at 0 K, of −1.69 eV for Yb, in equilibrium with solid AuIn₂ from the Materials Project and solid Yb₄Au₁₀In₃ (structure by analogy). The heat would be 1.70 eV on Au1, 1.83 eV on In and 2.90 eV on Au2, in the growth that favours each. So those differences needn't be site preferences. The Ta prefers the site of Yb to that of In by 0.62 eV where the host is grown poorest in Yb, the site of Au1 to that of In by 0.14 eV where it is poorest in Au, and the site of Au1 to that of In by 0.13 eV where it is poorest in In. At saturation the heat on Yb is 1.50 eV, with chemical potentials, counted from the elements at 0 K, of −0.01 eV for Ta and −1.69 eV for Yb, in equilibrium with solid AuIn₂ from the Materials Project, solid Ta₈Au from Alexandria and solid Yb₄Au₁₀In₃ (structure by analogy). That heat depends on how stable solid Ta₈Au and solid Yb₄Au₁₀In₃ really are, for which only a predicted structure was used. The higher the heat at saturation, the less dissolves.", "With the Ta on Yb, relaxing moves the nearest atoms: 5 Au by 0.10 to 0.23 Å inwards; 6 In by 0.03 to 0.13 Å inwards. The Ta ends 0.07 Å off the site, and as nearest neighbours has 5 Au at 2.87 to 2.98 Å and 6 In at 3.18 to 3.33 Å. By the cell's stress and the host's bulk modulus, each atom of Ta would shrink the crystal by 15.5 Å³, or 68% of a mean atom's volume. For the fixed cell's strain, 0.03 eV has been taken off its energy there. For a large misfit, larger cells changed the heats by up to 0.2 eV in our three tests, and may change them by more. The Ta has next to no moment.", "On Au1 the Ta would change the volume by +4.9 Å³, has next to no moment, and has 6 In at 2.86 Å and 3 Yb at 3.17 Å. On In it would change the volume by −3.1 Å³, has next to no moment, and has 4 Au at 2.70 to 2.75 Å, 2 In at 3.31 Å and 2 Yb at 3.38 Å. On Au2 it would change the volume by +3.9 Å³, has a moment of 0.99 μB, and has 3 In at 2.86 Å and 6 Yb at 3.13 Å.", "No site between the atoms was calculated. Each cell was relaxed again after the Ta had been pushed 0.3 Å off its place, so that no symmetry could hold it. That gained no more than 0.02 eV. A lower form may still have been missed. Zero-point motion and the entropy of vibrations are left out.", "The remaining notes are on the crystal's structure and ground state.", "Learned potentials relaxed some other structures of this formula and put them higher, and DFT didn't calculate them, so one may still be lower.", "Spin–orbit coupling takes the ground state's density of states at the Fermi level from 0.95 to 1.69 per eV per atom. So large a change may come from a sharp peak, and is then unreliable."]}, "run_times": {"this_property": ["Choice of a supercell: 2 s on 16 vCPUs (Intel Xeon).", "r²SCAN single point, 11 runs: from 49 s (9 atoms, 1,050 k-points) to 10 min (54 atoms, 3×3×3 k-mesh, spin-polarised) on 16 vCPUs, summing to 38 min.", "r²SCAN relaxation in a fixed cell, 13 runs (54 atoms, 3×3×3 k-mesh): from 45 s (5 steps) to 5.5 min (spin-polarised, 6 steps) on 16 vCPUs, summing to 29 min.", "Together these used 18 vCPU-hours.", "Its runs, timed or not, include those on the perfect crystal, but not any shared ones behind its elements' energies and its competing phases."]}}